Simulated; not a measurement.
{"formula": "CaB2O(OH)6·2H2O", "space_group": "P-1", "property": "surface energy and band edges", "of": {"face": "(1 0 0)", "termination": "H, with O at 0.35 Å beneath it as cut"}, "method": {"name": "r²SCAN+rVV10 on a slab, with HSE06 for the band edges that are marked so", "program": "dft", "known_error": "In our tests on ten faces, ionisation energies were on average 0.4 eV off in HSE06 and 0.8 in r²SCAN, and up to 1.1 and 1.7 too low (MgO), and seven faces' affinities 0.3 and 0.4 eV off on average, and up to 0.9 and 1.2; the surface energy is untested."}, "notes": ["The band edges are the crystal's own, and leave out the face's states in the gap.", "Layers, chains or molecules can stay where the learned potential left them, with forces under the limit, so the outer atoms' moves are unsure.", "The cut parts a slightly buckled plane of atoms, and a face that ends in the whole plane can have very different values.", "The cut breaks 3.5 B–O (1.46 Å) and 3.5 H–O (0.98 Å) bonds per nm², besides 7.0 H···O (1.77 to 1.91 Å) hydrogen bonds, for the two new faces together.", "The slab is bare and stoichiometric. A learned potential (PET-OMat) chose its cut and starting positions, from which r²SCAN+rVV10 relaxed it, with its middle held. A reconstruction may have been missed.", "The remaining notes are on the crystal's structure and ground state.", "The gap in r²SCAN+rVV10 is typically 20 to 30% too narrow, by our tests."], "caution": "Some of these results are doubtful; see the notes after them.", "structure": {"cell": {"a": 6.451, "b": 7.709, "c": 8, "alpha": 68.81, "beta": 68.27, "gamma": 74.08}, "sites": [["Ca", "2i", 0.0952, 0.501, 0.2366], ["H", "2i", 0.0873, 0.1766, 0.6062], ["H", "2i", 0.1525, 0.7513, 0.4205], ["H", "2i", 0.2106, 0.1952, 0.0451], ["H", "2i", 0.1781, 0.8999, 0.0422], ["H", "2i", 0.2625, 0.9954, 0.2731], ["H", "2i", 0.3063, 0.934, 0.4763], ["H", "2i", 0.3805, 0.982, 0.6937], ["H", "2i", 0.4078, 0.2663, 0.7043], ["H", "2i", 0.3975, 0.4197, 0.4464], ["H", "2i", 0.5083, 0.3243, 0.9939], ["B", "2i", 0.1244, 0.8219, 0.8435], ["B", "2i", 0.3499, 0.4991, 0.7926], ["O", "2i", 0.0138, 0.7068, 0.4422], ["O", "2i", 0.1186, 0.0944, 0.1175], ["O", "2i", 0.1522, 0.6461, 0.8058], ["O", "2i", 0.2061, 0.784, 0.006], ["O", "2i", 0.2412, 0.9692, 0.6814], ["O", "2i", 0.3016, 0.3845, 0.6995], ["O", "2i", 0.3557, 0.3832, 0.9857], ["O", "2i", 0.3619, 0.9123, 0.3503], ["O", "2i", 0.4319, 0.4363, 0.3124]], "relaxed_in": "r²SCAN+rVV10", "starting_structure": "a measured one from the Crystallography Open Database", "slab": {"atoms": 132, "thickness_A": 17.7, "surface_cell": {"a": 7.71, "b": 8.0, "gamma": 68.8}}}, "values": {"surface_energy_J_per_m2": 0.56, "ionisation_energy_eV": 6.94, "electron_affinity_eV": 1.05, "ionisation_energy_hse06_eV": 7.79, "electron_affinity_hse06_eV": 0.52, "gap_at_face_eV": 5.44, "filled_surface_states_above_valence_top_eV": 0.34, "empty_surface_states_below_conduction_bottom_eV": 0.1, "tensile_surface_stress_averaged_over_directions_N_per_m": -0.1, "outer_atoms_move_out_from_slab_middle_A": {"H": 0.26}}, "ground_state": {"method": "r²SCAN+rVV10", "program": "dft", "energy_above_hull_meV_per_atom": 0, "magnetic_order": "none"}, "notes_on_the_results": {"notes": ["Relaxing forms new H–O bonds of 0.97 Å in place of severed ones.", "It moves H atoms by up to 1.6 Å, so the values are of a face that has rearranged, and may no longer end as it was cut.", "The lowest of the face's empty states lies only 1.15 eV under the vacuum level, and so may reach well outside the face.", "Another cut of this face gives 0.5 J/m²."]}, "run_times": {"this_property": ["The learned potential PET-OMat, first guess at the structure, which DFT may not use (44 atoms): 13 s on 4 vCPUs (Intel Xeon).", "The learned potential PET-OMat, screening and relaxations of candidate slabs, 4 runs: from 4.5 min (at most 128 atoms, 1 face) to 15 min (at most 200 atoms, 7 faces) on 16 vCPUs (Intel Xeon), summing to 32 min.", "r²SCAN+rVV10 relaxation in a fixed cell, 10 runs (cell with vacuum): from 24 s (88 atoms, 6 k-points, 6 steps) to 79 s (132 atoms, 9 k-points, 9 steps) on 16 vCPUs (Intel Xeon), summing to 8.2 min.", "r²SCAN+rVV10 single point, 18 runs: from 7 s (44 atoms, 45 k-points) to 71 s (132 atoms, 9 k-points, cell with vacuum) on 16 vCPUs, summing to 7.0 min.", "r²SCAN+rVV10 single point with band energies, 7 runs: from 5 s (44 atoms, 3×3×3 k-mesh, bands at 1 k-point) to 1.7 min (132 atoms, 12 k-points, bands at 20 k-points, cell with vacuum) on 16 vCPUs (Intel Xeon), summing to 7.3 min.", "HSE06 single point with band energies (44 atoms, 3×3×3 k-mesh, bands at 1 k-point): 22 s on 16 vCPUs (Intel Xeon).", "HSE06 single point, 5 runs (88 atoms, 4 k-points, cell with vacuum): 53 to 67 s each on 16 vCPUs (Intel Xeon), summing to 5.1 min.", "Together these used 16 vCPU-hours.", "These runs were for 5 cuts of its faces together."]}}